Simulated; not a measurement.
{"formula": "K2Mg2AsP", "space_group": "P4mm", "property": "band gap", "method": {"name": "HSE06, without phonons or spin–orbit coupling, but for the values that name the coupling", "program": "dft", "known_error": "In our tests on 150 semiconductors to which it gave 1 to 4 eV, HSE06 missed the measured gap by 0.3 eV on average, and was up to about 1 eV too narrow in ionic ones."}, "notes": ["In our tests on 16 gaps under 4 eV, HSE06 with the coupling was 0.2 eV narrower than measured on average, and it can be 1 eV narrower in an ionic crystal."], "structure": {"cell": {"a": 4.481, "c": 7.607}, "sites": [["K", "1a", 0, 0, 0], ["K", "1b", 0.5, 0.5, 0.2791], ["Mg", "2c", 0.5, 0, 0.645], ["As", "1a", 0, 0, 0.4495], ["P", "1b", 0.5, 0.5, 0.8278]], "relaxed_in": "r²SCAN+rVV10", "starting_structure": "a calculated one from the Open Quantum Materials Database"}, "values": {"band_gap_eV": 2.27, "gap_type": "indirect", "valence_top_at": "Z", "conduction_bottom_at": "Γ", "least_direct_gap_eV": 2.31, "least_direct_gap_at": "Γ", "band_gap_with_spin_orbit_eV": 2.21}, "ground_state": {"method": "r²SCAN+rVV10", "program": "dft", "energy_above_hull_meV_per_atom": 2, "band_gap_eV": 2.04, "magnetic_order": "none"}, "notes_on_the_results": {"notes": ["The gap with spin–orbit coupling is HSE06's, less the 0.06 eV that the coupling takes from the gap in r²SCAN on this structure."]}, "run_times": {"this_property": ["HSE06 single point with band energies (6 atoms, 75 k-points, bands at 1 k-point): 6 s on 16 vCPUs (AMD EPYC).", "r²SCAN single point, 2 runs (6 atoms): 7 s (75 k-points) and 12 s (294 k-points) on 4 vCPUs (Intel Xeon).", "r²SCAN single point with band energies, 2 runs (6 atoms, 75 k-points): 6 s (bands at 12 k-points) and 18 s (bands at 64 k-points) on 4 vCPUs.", "r²SCAN+SOC single point with band energies (6 atoms, 75 k-points, with a search for the band edges over many further k-points): 7 s on 16 vCPUs (AMD EPYC).", "Together these used 6.3 vCPU-minutes.", "Of these, the runs added for a study of the band edges with spin–orbit coupling (methods run: r²SCAN, r²SCAN+SOC) used 4.7 vCPU-minutes.", "A calculation may also rest on runs that weren't added for it."]}}